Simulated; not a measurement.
{"material": "amorphous SiO₂/largely crystalline HfO₂ with an oxide layer of 75% Sr and 25% Tc", "family": "dipole layers between amorphous silica and largely crystalline hafnia", "design": {"dopant": "Tc", "codopant": "Sr", "share": 75}, "added_cations_1e14_per_cm2": {"Sr": 5.44, "Tc": 1.81}, "method": "Learned potentials made this structure. NEP89 quenched the two films, and PET-MAD relaxed them, and then, with every mass set to 25 u, melted the middle of the stack at 5000 K, held it at 3200 K for 4.5 ps, cooled it to 1400 K in 9 ps and then to 100 K, and relaxed it. r²SCAN at 500 eV (PAW, Γ point, dipole correction) then relaxed it for up to 12 steps, towards 0.12 eV/Å. Atoms tagged 0 stayed where the potentials put them, and those tagged 2 moved as one body. The undoped stacks' and crystalline oxides' values were calculated beforehand in the DFT code, with the same PAW files. A threshold shift is the vacuum step of a blank, which is the same stack with a layer of HfO₂, less this stack's. In trials with Tc alone, no chain of bonds joined the silica to the hafnia in 8 of 11 cells. The shift of such a cell is that of two separate faces with the oxide between them, and not of a bonded gate stack.", "check_against_measurements": "This method missed its check: for six elements, differences between mean shifts were 0.32 V off, where 0.25 was allowed and predicting no change gives 0.44. That supports a large change's direction, and not its size. The other quantities are unchecked. Measured with Sr alone, in other stacks: the most negative of five caps of unknown dose (Kirsch et al., Applied Physics Letters, 2008), whose shifts were 0.25 to 0.6 V in size (Sivasubramani et al., VLSI Symposium 2007). No measured shift was compared for Tc.", "limits": "There is no silicon channel, gate metal or fixed charge, and the layer was put at the interface by hand. The potentials have no explicit long-range electrostatics. PET-MAD's energies favour large dipoles more than r²SCAN's do, so it probably exaggerates differences between layers. The slab's free faces can set its gap. The melt's height is fixed by an assumed volume for each oxide, which the added thickness mostly repeats.", "note": "This is one small glass. Its step scatters from glass to glass by 0.6 to 1.2 V, depending on the layer, so only the mean of many is a prediction. A state's shares are as the DFT code divides it among the atoms, and another division would give other shares.", "zero_of_the_shifts": "The blank only adds HfO₂ to HfO₂, which should shift nothing, yet its vacuum step lies 0.26 ± 0.05 V from that of the stack with no layer, for an unknown cause. So the zero of these shifts is unsure by about that much, and those from the blank were mostly more negative than the measured ones.", "threshold_shift_of_all_cells_V": {"mean": -0.883, "standard_error": 0.09, "cells": 110, "mean_from_the_stack_with_no_layer": -0.602}, "r2SCAN": {"vacuum_step_hafnia_less_silica_eV": 0.021, "slab_gap_eV": 1.147, "highest_filled_state_shares": {"O": 0.95, "Si": 0.0, "Hf": 0.04, "Sr": 0.0, "Tc": 0.0}, "lowest_empty_state_shares": {"O": 0.48, "Si": 0.01, "Hf": 0.01, "Sr": 0.0, "Tc": 0.49}, "threshold_shift_V": -1.851, "largest_force_left_eV_per_angstrom": 0.073, "dopants": {"Sr": {"effective_coordination_number": 5.5, "oxygen_bond_angstrom": 2.545, "share_of_its_oxygens_on_Si": 0.39, "share_of_its_oxygens_on_Hf": 0.48}, "Tc": {"effective_coordination_number": 4.24, "oxygen_bond_angstrom": 1.748, "share_of_its_oxygens_on_Si": 0.22, "share_of_its_oxygens_on_Hf": 0.33}}, "Si_O_Si_bridges": 44, "oxygens_on_one_Si": 8, "O_O_bonds": 0}, "structure_from_the_learned_potentials": {"cell_angstrom": [10.5, 10.5, 30.0], "elements": "O O Si O O Si O O O O Si Si O Si O O Si Si Si O Si O O O Si Si O O O O Si Si O O O O Si O O O O O Si O Si Si O Si O O O O Si O O O O O O O O Si O Si Si Si O O Si O O O O O Hf O O O O O O Hf Hf Hf Hf O Hf Hf O O O O O O O Hf O Hf O O O O O O Hf O Hf Hf O O Hf O Hf O O O O O Hf Hf Hf O O Hf O O O Hf O O O Hf Hf O O Hf O O O O Hf Hf O O O O O Sr O O Sr Tc O O O Sr O Tc O Sr Sr Sr O O O", "tags": "100111001101111001110010100101000110100000010100001100010110011111110101211221212111122111112222212112211222112221221111111122221112212212112222111111111111111111111", "positions_angstrom": [[10.435, 6.145, 10.892], [4.109, 6.675, 7.447], [1.584, 4.051, 7.97], [9.698, 8.878, 11.266], [6.753, 5.464, 11.486], [0.816, 4.751, 10.9], [2.352, 7.379, 5.694], [8.678, 5.124, 7.587], [4.076, 1.333, 10.524], [8.674, 3.35, 9.655], [1.629, 8.667, 6.415], [7.364, 4.758, 12.863], [4.605, 7.363, 15.321], [2.088, 9.086, 9.43], [7.632, 9.896, 12.523], [1.655, 8.47, 8.041], [7.398, 9.168, 8.503], [3.655, 6.089, 15.167], [8.584, 10.076, 11.253], [3.926, 3.223, 12.351], [3.836, 0.393, 6.272], [2.869, 3.189, 7.502], [4.999, 9.623, 13.187], [0.127, 3.354, 7.806], [3.497, 4.777, 12.259], [7.943, 5.652, 6.223], [7.91, 9.407, 5.403], [1.581, 8.162, 10.619], [6.96, 10.434, 7.583], [3.714, 9.273, 9.723], [5.672, 6.67, 7.867], [6.789, 10.482, 5.962], [5.194, 10.15, 5.722], [1.856, 0.22, 9.441], [7.364, 3.104, 15.734], [5.534, 3.272, 6.629], [0.269, 7.67, 11.498], [0.074, 8.82, 5.927], [6.182, 8.06, 8.563], [6.534, 6.389, 6.536], [7.602, 4.289, 5.351], [2.514, 9.981, 6.02], [3.943, 3.288, 6.273], [4.323, 4.7, 15.805], [9.007, 8.393, 6.129], [6.306, 0.058, 13.242], [3.984, 0.674, 7.878], [2.973, 6.073, 6.441], [8.116, 2.613, 7.254], [3.692, 1.853, 5.518], [0.003, 3.447, 11.408], [1.646, 4.43, 9.559], [9.042, 3.619, 8.102], [3.614, 4.779, 5.619], [7.008, 1.477, 5.318], [4.23, 5.457, 10.958], [8.846, 6.849, 5.576], [1.891, 4.922, 12.106], [8.108, 3.39, 12.298], [8.65, 8.45, 7.728], [5.913, 5.393, 8.835], [3.514, 0.401, 9.383], [9.122, 1.133, 11.172], [9.044, 2.77, 11.135], [4.963, 2.297, 11.474], [5.698, 4.934, 10.385], [8.279, 5.796, 13.629], [5.708, 3.31, 10.443], [7.038, 2.917, 6.088], [7.71, 9.771, 9.932], [1.665, 5.462, 7.192], [5.971, 1.439, 12.367], [0.582, 6.02, 24.676], [9.402, 4.462, 19.027], [2.851, 4.123, 20.478], [8.222, 7.762, 22.667], [5.502, 0.766, 22.862], [1.502, 4.18, 19.016], [8.266, 2.51, 24.621], [4.264, 9.552, 20.955], [0.577, 2.521, 24.681], [5.555, 9.627, 19.055], [3.077, 7.915, 20.512], [8.362, 4.247, 17.272], [5.538, 5.878, 18.676], [0.575, 9.523, 24.682], [6.974, 4.261, 24.248], [8.338, 7.732, 20.487], [9.497, 9.512, 21.054], [4.238, 0.75, 18.959], [5.372, 2.752, 17.156], [6.879, 4.043, 18.928], [8.222, 4.259, 22.663], [8.266, 9.507, 24.627], [5.501, 4.266, 22.858], [1.724, 7.772, 24.253], [0.252, 0.768, 22.865], [2.775, 0.8, 20.487], [2.972, 7.778, 22.666], [4.322, 4.278, 19.041], [1.724, 9.616, 20.873], [8.222, 0.758, 22.669], [5.501, 7.769, 22.86], [4.175, 2.516, 20.954], [5.512, 2.489, 19.348], [0.25, 7.771, 22.866], [4.386, 2.517, 23.148], [6.973, 7.762, 24.251], [6.776, 0.933, 18.864], [6.121, 4.288, 13.864], [1.722, 0.771, 24.256], [8.271, 6.006, 24.622], [9.637, 2.516, 23.15], [6.894, 2.474, 20.864], [5.825, 2.514, 24.676], [3.018, 9.523, 24.626], [6.849, 6.403, 20.044], [9.423, 2.566, 20.863], [8.141, 4.264, 20.553], [0.327, 9.507, 19.395], [0.186, 2.545, 19.144], [1.649, 2.466, 20.816], [6.286, 9.21, 17.292], [8.066, 0.738, 20.498], [2.973, 4.269, 22.662], [3.023, 6.021, 24.617], [3.02, 2.524, 24.624], [9.639, 6.015, 23.149], [2.11, 9.393, 14.662], [9.422, 8.035, 18.877], [6.605, 5.662, 17.043], [9.635, 9.518, 23.153], [6.971, 0.761, 24.253], [7.024, 9.39, 20.404], [5.829, 6.015, 24.672], [4.39, 6.018, 23.144], [9.253, 5.997, 21.112], [0.251, 4.266, 22.864], [3.687, 6.007, 20.977], [1.599, 7.777, 19.254], [1.727, 4.269, 24.251], [4.385, 9.518, 23.151], [5.824, 9.514, 24.679], [2.972, 0.775, 22.669], [3.738, 5.772, 13.507], [0.836, 9.338, 17.134], [4.746, 2.116, 14.749], [0.13, 5.645, 14.255], [4.528, 7.73, 18.949], [6.704, 0.218, 14.788], [7.322, 7.28, 15.511], [5.571, 3.365, 15.51], [9.91, 8.154, 15.146], [9.64, 2.655, 17.319], [2.139, 6.163, 15.665], [4.579, 9.777, 15.661], [9.419, 0.604, 19.037], [0.559, 9.401, 15.442], [9.356, 5.584, 16.327], [8.085, 0.721, 16.755], [0.649, 6.151, 17.867], [3.348, 8.152, 12.555], [10.25, 0.356, 15.114], [0.856, 7.555, 12.952], [1.402, 0.814, 18.928]]}, "structure_after_r2SCAN": {"cell_angstrom": [10.5, 10.5, 30.0], "elements": "O O Si O O Si O O O O Si Si O Si O O Si Si Si O Si O O O Si Si O O O O Si Si O O O O Si O O O O O Si O Si Si O Si O O O O Si O O O O O O O O Si O Si Si Si O O Si O O O O O Hf O O O O O O Hf Hf Hf Hf O Hf Hf O O O O O O O Hf O Hf O O O O O O Hf O Hf Hf O O Hf O Hf O O O O O Hf Hf Hf O O Hf O O O Hf O O O Hf Hf O O Hf O O O O Hf Hf O O O O O Sr O O Sr Tc O O O Sr O Tc O Sr Sr Sr O O O", "tags": "100111001101111001110010100101000110100000010100001100010110011111110101211221212111122111112222212112211222112221221111111122221112212212112222111111111111111111111", "positions_angstrom": [[10.546, 6.107, 10.93], [4.109, 6.675, 7.447], [1.584, 4.051, 7.97], [9.844, 8.856, 11.212], [6.903, 5.428, 11.449], [0.916, 4.714, 10.91], [2.352, 7.379, 5.694], [8.678, 5.124, 7.587], [4.205, 1.27, 10.506], [8.708, 3.337, 9.652], [1.629, 8.667, 6.415], [7.574, 4.768, 12.833], [4.818, 7.383, 15.159], [2.177, 9.023, 9.434], [7.784, 9.847, 12.508], [1.655, 8.47, 8.041], [7.398, 9.168, 8.503], [3.904, 6.072, 15.177], [8.705, 10.034, 11.221], [4.066, 3.156, 12.328], [3.836, 0.393, 6.272], [2.869, 3.189, 7.502], [5.154, 9.672, 13.195], [0.127, 3.354, 7.806], [3.616, 4.705, 12.271], [7.943, 5.652, 6.223], [7.91, 9.407, 5.403], [1.731, 8.059, 10.608], [6.96, 10.434, 7.583], [3.811, 9.218, 9.644], [5.672, 6.67, 7.867], [6.789, 10.482, 5.962], [5.194, 10.15, 5.722], [1.934, 0.156, 9.521], [7.669, 3.132, 15.74], [5.534, 3.272, 6.629], [0.401, 7.64, 11.498], [0.074, 8.82, 5.927], [6.182, 8.06, 8.563], [6.534, 6.389, 6.536], [7.602, 4.289, 5.351], [2.514, 9.981, 6.02], [3.943, 3.288, 6.273], [4.651, 4.75, 15.861], [9.007, 8.393, 6.129], [6.482, 0.074, 13.221], [3.984, 0.674, 7.878], [2.973, 6.073, 6.441], [8.116, 2.613, 7.254], [3.692, 1.853, 5.518], [0.118, 3.381, 11.338], [1.718, 4.43, 9.544], [9.042, 3.619, 8.102], [3.614, 4.779, 5.619], [7.008, 1.477, 5.318], [4.348, 5.426, 10.997], [8.846, 6.849, 5.576], [2.009, 4.843, 12.105], [8.245, 3.358, 12.286], [8.65, 8.45, 7.728], [5.913, 5.393, 8.835], [3.582, 0.351, 9.392], [9.226, 1.096, 11.12], [9.145, 2.731, 11.108], [5.102, 2.251, 11.433], [5.799, 4.912, 10.389], [8.552, 5.801, 13.526], [5.802, 3.289, 10.397], [7.038, 2.917, 6.088], [7.785, 9.736, 9.925], [1.665, 5.462, 7.192], [6.162, 1.415, 12.277], [1.151, 5.967, 24.628], [9.914, 4.413, 18.969], [3.363, 4.048, 20.446], [8.791, 7.708, 22.619], [6.07, 0.713, 22.814], [2.035, 4.104, 18.959], [8.835, 2.456, 24.574], [4.808, 9.504, 20.894], [1.145, 2.467, 24.633], [6.1, 9.583, 19.008], [3.622, 7.882, 20.449], [8.818, 4.18, 17.248], [6.063, 5.785, 18.817], [1.144, 9.47, 24.634], [7.543, 4.208, 24.201], [8.919, 7.646, 20.485], [10.044, 9.448, 21.005], [4.766, 0.686, 18.926], [5.673, 2.685, 17.131], [7.412, 3.908, 18.847], [8.791, 4.206, 22.616], [8.835, 9.453, 24.58], [6.07, 4.213, 22.811], [2.293, 7.718, 24.205], [0.82, 0.715, 22.817], [3.304, 0.738, 20.46], [3.541, 7.724, 22.618], [4.862, 4.177, 19.05], [2.251, 9.542, 20.841], [8.791, 0.705, 22.621], [6.07, 7.716, 22.813], [4.693, 2.438, 20.923], [6.04, 2.405, 19.346], [0.818, 7.718, 22.818], [4.955, 2.463, 23.1], [7.541, 7.708, 24.204], [7.312, 0.865, 18.832], [6.38, 4.341, 13.888], [2.291, 0.718, 24.208], [8.84, 5.952, 24.574], [10.206, 2.462, 23.103], [7.429, 2.419, 20.839], [6.394, 2.461, 24.628], [3.586, 9.469, 24.579], [7.492, 6.13, 20.17], [9.964, 2.496, 20.806], [8.668, 4.246, 20.512], [0.869, 9.471, 19.347], [0.704, 2.485, 19.103], [2.158, 2.4, 20.78], [6.695, 9.204, 17.177], [8.624, 0.682, 20.46], [3.542, 4.216, 22.615], [3.591, 5.968, 24.569], [3.589, 2.471, 24.577], [10.208, 5.962, 23.102], [2.379, 9.352, 14.621], [10.001, 7.948, 18.87], [6.987, 5.676, 17.117], [10.204, 9.465, 23.106], [7.54, 0.708, 24.206], [7.596, 9.276, 20.297], [6.398, 5.961, 24.625], [4.958, 5.964, 23.097], [9.921, 5.943, 21.054], [0.82, 4.212, 22.817], [4.213, 5.952, 20.881], [2.266, 7.856, 19.024], [2.296, 4.215, 24.203], [4.954, 9.465, 23.104], [6.393, 9.461, 24.632], [3.541, 0.722, 22.622], [3.86, 5.647, 13.545], [1.092, 9.514, 17.056], [5.015, 2.22, 14.708], [0.394, 5.655, 14.284], [5.184, 7.654, 19.002], [6.915, 0.299, 14.742], [7.619, 7.241, 15.514], [5.866, 3.397, 15.547], [10.18, 8.139, 15.193], [10.068, 2.598, 17.246], [2.407, 6.156, 15.711], [4.852, 9.797, 15.69], [9.956, 0.553, 18.991], [0.815, 9.418, 15.37], [9.721, 5.604, 16.332], [8.45, 0.709, 16.646], [1.059, 6.108, 17.93], [3.542, 8.097, 12.662], [10.501, 0.34, 14.919], [1.003, 7.573, 12.948], [1.95, 0.767, 18.886]]}, "run_times": ["melt and quench of 2 cells with the learned potential PET-MAD, 64 runs (165 atoms): 2,570 to 5,866 s each on 4 vCPUs (AMD EPYC, Intel Xeon).", "r²SCAN relaxation, 127 runs (165 atoms): 171 to 1,228 s each on 16 vCPUs (AMD EPYC, Intel Xeon).", "HSE06 single point, 4 runs (165 atoms): 699 to 2,235 s each on 16 vCPUs (AMD EPYC, Intel Xeon)."]}